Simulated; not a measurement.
{"formula": "UBrClF", "space_group": "R3m", "property": "effective masses", "method": {"name": "r²SCAN+rVV10 without spin–orbit coupling or phonons, as the bare bands' conductivity masses, averaged over each edge's carriers at 300 K", "program": "The DFT code and BoltzTraP2 26.3.1"}, "notes": ["A carrier's mass is the harmonic mean over directions.", "The distance to the next band is the least at one k-point, among the states within 0.1 eV of the edge.", "The masses are averaged over magnetic domains.", "The moments are held in their order, which a real crystal may have lost at 300 K. Another order, even of nearly the same energy, can halve or double a heavy mass.", "Values are capped at 50 mₑ. A heavier mass is only rough, and the interpolation's noise can make it far too light.", "The magnetic cell is 4 times as large as the crystal's primitive cell. That folds the bands, so the next band can be the same one, brought from another wavevector.", "In reality an actinide's 5f bands are much changed by spin–orbit coupling and by correlation, which are left out, so the figures for any edge that is made of them are only a rough guide.", "The remaining notes are on the crystal's structure and ground state.", "A partly filled 5f shell has several states in r²SCAN, and a calculation can end in one that is up to 0.1 eV per atom above the lowest, with another gap and another ranking of the magnetic orders.", "The ground state's moments on uranium are the spins alone, without the orbital moments that spin–orbit coupling brings. The real moments on uranium, and their order, may be quite different, or they may vanish.", "r²SCAN puts the filled 5f levels of uranium too high and the empty ones too low, so the real gap may be much wider than r²SCAN's, as it was by 1.5 to 2 eV in our tests of three dioxides.", "With spin–orbit coupling a gap in r²SCAN+rVV10 is usually too narrow, so it needn't be nearer the real one than the gap without.", "r²SCAN+rVV10 can choose the wrong magnetic order, or give one to a crystal that really has none."], "caution": "Some of these results are doubtful; see the notes after them.", "values": {"electron_mass_mₑ": 5.4, "electron_masses_by_direction_mₑ": {"in the ab plane": 4.6, "along c": 8.3}, "electron_density_of_states_mass_mₑ": 3.0, "effective_density_of_conduction_states_at_300_K_per_cm3": 1.3e+20, "distance_to_the_next_conduction_band_of_its_spin_eV": 0.02, "hole_mass_mₑ": "over 50", "hole_masses_by_direction_mₑ": {"in the ab plane": "over 50", "along c": "over 50"}, "hole_density_of_states_mass_mₑ": 37, "effective_density_of_valence_states_at_300_K_per_cm3": 5.7e+21, "distance_to_the_next_valence_band_of_its_spin_eV": 0.0}, "structure": {"cell": {"a": 4.16, "c": 19.879}, "sites": [["U", "3a", 0, 0, 0], ["Br", "3a", 0, 0, 0.432], ["Cl", "3a", 0, 0, 0.2464], ["F", "3a", 0, 0, 0.6659]], "relaxed_in": "r²SCAN+rVV10", "starting_structure": "a calculated one from the Alexandria database"}, "ground_state": {"method": "r²SCAN+rVV10", "program": "dft", "energy_above_hull_meV_per_atom": 19, "magnetic_order": "antiferromagnetic"}, "notes_on_the_results": {"notes": ["Holes: 130 mₑ in the ab plane and 840 along c, with a harmonic mean of 180. Their density-of-states mass, with all bands and valleys, is 37.1 mₑ. At the edge's own wavevector, the next band of its spin lies 0.05 eV lower. Among the states within 0.1 eV of the edge, that vertical distance falls to zero.", "The gap of these bands, 1.41 eV, is well under HSE06's, 2.73, so their edges may be other states than the real ones, or have other shapes.", "A check of the slopes at some points suggests that the interpolation makes the holes about 10% too light."], "on_the_method": {"known_error": "We have no test on magnets or on bands as narrow as its electrons' and holes', whose masses depend strongly on the functional, and whose real carriers often hop as small polarons."}}, "run_times": {"this_property": ["r²SCAN+rVV10 single point with band energies, 6 runs (16 atoms, 128 k-points, spin-polarised): from 5.3 min (bands at 159 k-points) to 18 min (bands at 320 k-points) on 16 vCPUs, summing to 61 min.", "BoltzTraP2, band interpolation and Boltzmann transport (16 atoms, 24 bands, 245 irreducible k-points): 7 s on 4 vCPUs (Intel Xeon).", "Together these used 16 vCPU-hours."]}}